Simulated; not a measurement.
{"formula": "Sc3Ni20B6", "space_group": "Fm-3m", "property": "phonon spectrum", "method": {"name": "harmonic phonons by finite displacements in r²SCAN", "program": "The DFT code for the forces and phonopy 4.13 for the interpolation, with our own scripts for the force constants and sums", "known_error": "In our tests on crystals that r²SCAN makes metals without moments, the entropy at 298 K was typically 2% from the measured one and at worst 13% too low (13 crystals), the highest optical frequency at Γ, without any longitudinal shift, typically 4% and at worst 14% (14), and the zone's boundary wasn't tested."}, "notes": ["The force constants are from frozen waves at 3 distinct wavevectors, on a superlattice that is at least 14 Å across.", "The electrons are smeared by 0.15 eV, which weakens any anomaly that comes from the Fermi surface.", "The sums over the modes are given whether or not the crystal survives to each temperature, and leave out anharmonicity, thermal expansion and the electrons' part.", "The k-points can move a metal's low modes far: in our tests a denser mesh raised one by half in one metal, and made a large imaginary one real in another.", "An instability that the Fermi surface causes between the calculated wavevectors could be missed, as could a weak one to a uniform strain.", "The Debye temperature is that of a Debye spectrum with the same mean frequency, and can lie far from the usual one, which rests on the sound waves.", "The dispersion's lines are in the reciprocal axes of the conventional cell, and run from Γ up to the wave that doubles the primitive cell. A point with * is interpolated, which is least sure for the lowest branches, and can make a real mode imaginary."], "values": {"has_imaginary_modes": false, "highest_frequency_cm-1": 541, "optical_frequencies_at_gamma_cm-1": [131, 131, 131, 137, 137, 137, 147, 147, 148, 148, 148, 170, 170, 170, 172, 174, 177, 177, 177, 182, 182, 182, 182, 182, 182, 186, 186, 189, 189, 192, 192, 192, 202, 202, 202, 203, 203, 203, 213, 236, 236, 236, 253, 253, 253, 267, 267, 267, 272, 278, 278, 278, 288, 288, 288, 289, 289, 290, 290, 290, 296, 296, 304, 304, 304, 305, 465, 465, 467, 467, 467, 498, 498, 498, 500, 524, 524, 524, 537, 537, 537, 537, 537, 537], "frequencies_at_zone_boundary_cm-1": {"L": [89, 89, 90, 90, 127, 131, 131, 138, 148, 148, 151, 153, 157, 157, 160, 160, 164, 164, 169, 169, 177, 178, 178, 182, 186, 186, 186, 187, 187, 188, 188, 191, 199, 201, 201, 205, 206, 206, 207, 213, 213, 214, 216, 233, 238, 238, 254, 256, 256, 259, 259, 262, 269, 269, 273, 277, 281, 281, 289, 289, 290, 291, 291, 291, 298, 298, 313, 313, 326, 463, 463, 466, 466, 482, 483, 508, 508, 510, 514, 521, 521, 525, 525, 533, 538, 538, 541], "X": [97, 97, 104, 104, 108, 120, 133, 133, 145, 145, 154, 154, 154, 158, 161, 165, 170, 172, 173, 173, 174, 176, 178, 179, 179, 188, 188, 190, 191, 191, 199, 202, 202, 203, 204, 204, 208, 208, 210, 212, 212, 220, 222, 225, 242, 242, 242, 242, 252, 252, 253, 261, 264, 266, 266, 273, 282, 282, 283, 290, 290, 290, 292, 295, 296, 301, 320, 320, 323, 456, 469, 469, 472, 475, 486, 500, 513, 513, 520, 521, 521, 526, 528, 528, 537, 537, 541]}, "dispersion_cm-1": {"(ζ, 0, 0)": {"ζ = 0": [0, 0, 0, 131, 131, 131, 137, 137, 137, 147, 147, 148, 148, 148, 170, 170, 170, 172, 174, 177, 177, 177, 182, 182, 182, 182, 182, 182, 186, 186, 189, 189, 192, 192, 192, 202, 202, 202, 203, 203, 203, 213, 236, 236, 236, 253, 253, 253, 267, 267, 267, 272, 278, 278, 278, 288, 288, 288, 289, 289, 290, 290, 290, 296, 296, 304, 304, 304, 305, 465, 465, 467, 467, 467, 498, 498, 498, 500, 524, 524, 524, 537, 537, 537, 537, 537, 537], "ζ = 1/2*": [53, 53, 102, 119, 125, 125, 125, 139, 139, 152, 152, 152, 154, 154, 156, 157, 171, 171, 172, 172, 173, 174, 175, 178, 183, 184, 185, 185, 189, 189, 196, 199, 199, 201, 201, 202, 202, 203, 205, 205, 210, 210, 236, 236, 244, 248, 249, 249, 261, 261, 261, 263, 273, 273, 273, 280, 282, 282, 282, 290, 290, 290, 292, 292, 296, 298, 314, 314, 320, 461, 468, 468, 468, 471, 493, 499, 505, 505, 522, 522, 522, 531, 531, 532, 539, 539, 539], "ζ = 1": [97, 97, 104, 104, 108, 120, 133, 133, 145, 145, 154, 154, 154, 158, 161, 165, 170, 172, 173, 173, 174, 176, 178, 179, 179, 188, 188, 190, 191, 191, 199, 202, 202, 203, 204, 204, 208, 208, 210, 212, 212, 220, 222, 225, 242, 242, 242, 242, 252, 252, 253, 261, 264, 266, 266, 273, 282, 282, 283, 290, 290, 290, 292, 295, 296, 301, 320, 320, 323, 456, 469, 469, 472, 475, 486, 500, 513, 513, 520, 521, 521, 526, 528, 528, 537, 537, 541]}, "(ζ, ζ, 0)": {"ζ = 0": [0, 0, 0, 131, 131, 131, 137, 137, 137, 147, 147, 148, 148, 148, 170, 170, 170, 172, 174, 177, 177, 177, 182, 182, 182, 182, 182, 182, 186, 186, 189, 189, 192, 192, 192, 202, 202, 202, 203, 203, 203, 213, 236, 236, 236, 253, 253, 253, 267, 267, 267, 272, 278, 278, 278, 288, 288, 288, 289, 289, 290, 290, 290, 296, 296, 304, 304, 304, 305, 465, 465, 467, 467, 467, 498, 498, 498, 500, 524, 524, 524, 537, 537, 537, 537, 537, 537], "ζ = 1/2*": [73, 77, 112, 112, 119, 125, 131, 136, 143, 144, 147, 147, 155, 156, 161, 164, 164, 171, 172, 174, 176, 176, 178, 181, 182, 185, 186, 187, 191, 193, 194, 194, 196, 199, 200, 202, 203, 204, 205, 213, 213, 215, 229, 235, 238, 245, 249, 249, 256, 259, 259, 260, 261, 271, 273, 278, 281, 282, 287, 289, 290, 291, 293, 294, 294, 298, 313, 318, 323, 463, 463, 467, 469, 476, 488, 505, 506, 509, 518, 521, 523, 528, 529, 530, 537, 540, 540], "ζ = 1": [97, 97, 104, 104, 108, 120, 133, 133, 145, 145, 154, 154, 154, 158, 161, 165, 170, 172, 173, 173, 174, 176, 178, 179, 179, 188, 188, 190, 191, 191, 199, 202, 202, 203, 204, 204, 208, 208, 210, 212, 212, 220, 222, 225, 242, 242, 242, 242, 252, 252, 253, 261, 264, 266, 266, 273, 282, 282, 283, 290, 290, 290, 292, 295, 296, 301, 320, 320, 323, 456, 469, 469, 472, 475, 486, 500, 513, 513, 520, 521, 521, 526, 528, 528, 537, 537, 541]}, "(ζ, ζ, ζ)": {"ζ = 0": [0, 0, 0, 131, 131, 131, 137, 137, 137, 147, 147, 148, 148, 148, 170, 170, 170, 172, 174, 177, 177, 177, 182, 182, 182, 182, 182, 182, 186, 186, 189, 189, 192, 192, 192, 202, 202, 202, 203, 203, 203, 213, 236, 236, 236, 253, 253, 253, 267, 267, 267, 272, 278, 278, 278, 288, 288, 288, 289, 289, 290, 290, 290, 296, 296, 304, 304, 304, 305, 465, 465, 467, 467, 467, 498, 498, 498, 500, 524, 524, 524, 537, 537, 537, 537, 537, 537], "ζ = 1/4*": [47, 47, 88, 120, 120, 132, 133, 133, 134, 150, 150, 153, 153, 158, 161, 165, 165, 170, 170, 174, 174, 178, 178, 178, 183, 183, 184, 186, 188, 188, 192, 192, 198, 199, 199, 201, 202, 203, 203, 207, 207, 211, 237, 237, 239, 243, 254, 254, 262, 262, 262, 265, 272, 277, 277, 280, 281, 281, 288, 288, 290, 294, 294, 295, 295, 295, 309, 309, 320, 464, 464, 467, 467, 472, 494, 502, 502, 502, 521, 523, 523, 531, 531, 533, 538, 538, 540], "ζ = 1/2": [89, 89, 90, 90, 127, 131, 131, 138, 148, 148, 151, 153, 157, 157, 160, 160, 164, 164, 169, 169, 177, 178, 178, 182, 186, 186, 186, 187, 187, 188, 188, 191, 199, 201, 201, 205, 206, 206, 207, 213, 213, 214, 216, 233, 238, 238, 254, 256, 256, 259, 259, 262, 269, 269, 273, 277, 281, 281, 289, 289, 290, 291, 291, 291, 298, 298, 313, 313, 326, 463, 463, 466, 466, 482, 483, 508, 508, 510, 514, 521, 521, 525, 525, 533, 538, 538, 541]}}, "density_of_states": {"bin_width_cm-1": 40, "percent_of_modes": [0, 1, 4, 11, 22, 13, 12, 14, 1, 0, 0, 6, 6, 9]}, "mean_frequency_cm-1": 271, "mean_frequency_by_element_cm-1": {"Sc": 234, "Ni": 212, "B": 486}, "debye_temperature_of_the_mean_frequency_K": 520, "widest_gap_cm-1": 130, "branch_groups": [{"branches": 69, "range_cm-1": [0, 326], "kinetic_energy_percent": {"Ni": 85, "Sc": 13}}, {"branches": 18, "range_cm-1": [456, 541], "kinetic_energy_percent": {"B": 93}}], "zero_point_energy_meV_per_atom": 50.4, "vibrational_free_energy_meV_per_atom": {"50 K": 50, "100 K": 49, "200 K": 38, "298 K": 19, "600 K": -81, "1000 K": -271}, "vibrational_entropy_J_per_K_mol_atoms": {"50 K": 0.9, "100 K": 5.2, "200 K": 15.2, "298 K": 23.1, "600 K": 39.0, "1000 K": 51.5}, "isochoric_heat_capacity_J_per_K_mol_atoms": {"50 K": 2.8, "100 K": 10.2, "200 K": 18.2, "298 K": 21.3, "600 K": 23.9, "1000 K": 24.6}, "isochoric_specific_heat_at_298_K_J_per_g_K": 0.449, "mean_on_site_force_constant_N_per_m": {"Sc": 155, "Ni": 174, "B": 155}, "rms_displacement_along_one_axis_at_298_K_Å": {"Sc": 0.069, "Ni": 0.066, "B": 0.074}, "rms_displacement_along_one_axis_at_0_K_Å": {"Sc": 0.042, "Ni": 0.039, "B": 0.059}}, "structure": {"cell": {"a": 10.541}, "sites": [["Sc", "4a", 0, 0, 0], ["Sc", "8c", 0.25, 0.25, 0.25], ["Ni", "32f", 0.3858, 0.3858, 0.3858], ["Ni", "48h", 0, 0.1717, 0.1717], ["B", "24e", 0.2677, 0, 0]], "relaxed_in": "r²SCAN", "starting_structure": "a calculated one from the Materials Project"}, "ground_state": {"method": "r²SCAN", "program": "dft", "energy_above_hull_meV_per_atom": 0, "magnetic_order": "none"}, "notes_on_the_results": {"notes": ["The zone's boundary is listed only where a wave doubles the cell. The softest mode there has 85% of its kinetic energy on Ni and 12% on Sc, and moves the atoms mostly across the wavevector."]}, "run_times": {"this_property": ["r²SCAN single point, 26 runs: from 29 s (29 atoms, 8×8×8 k-mesh) to 17 min (58 atoms, 256 k-points) on 16 vCPUs, summing to 4.3 h.", "phonopy, phonon spectrum and thermal properties from given force constants (29 atoms): 2 s on 4 vCPUs (AMD EPYC).", "phonopy, phonon density of states from given force constants (29 atoms): 2 s on 4 vCPUs (AMD EPYC).", "phonopy, phonon dispersion from given force constants (29 atoms): 2 s on 4 vCPUs (AMD EPYC).", "Together these used 69 vCPU-hours."]}}